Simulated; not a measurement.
{"formula": "LaRh2SnP", "space_group": "P4/nmm", "property": "band gap", "method": {"name": "HSE06, without phonons or spin–orbit coupling, but for the values that name the coupling", "program": "dft", "known_error": "In our tests HSE06 closed several narrow gaps, of up to 0.3 eV, and an optical one of 0.75 eV. A zero can also be false where the real crystal has a lower symmetry."}, "values": {"band_gap_eV": 0.0, "band_gap_with_spin_orbit_eV": 0.0}, "structure": {"origin_choice": 2, "cell": {"a": 4.413, "c": 10.083}, "sites": [["La", "2c", 0.25, 0.25, 0.2777], ["Rh", "2a", 0.75, 0.25, 0], ["Rh", "2c", 0.25, 0.25, 0.5914], ["Sn", "2c", 0.25, 0.25, 0.8604], ["P", "2b", 0.75, 0.25, 0.5]], "relaxed_in": "r²SCAN", "starting_structure": "a calculated one from the Open Quantum Materials Database"}, "ground_state": {"method": "r²SCAN", "program": "dft", "energy_above_hull_meV_per_atom": 21, "band_gap_eV": 0.0, "band_gap_with_spin_orbit_eV": 0.0, "magnetic_order": "none"}, "notes_on_the_results": {"notes": ["When HSE06 is made self-consistent with spin–orbit coupling, there is still no gap."]}, "run_times": {"this_property": ["HSE06 single point with band energies (10 atoms, 72 k-points, bands at 5 k-points): 39 s on 16 vCPUs (Intel Xeon).", "r²SCAN+SOC single point with band energies (10 atoms, 128 k-points, with a search for the band edges over many further k-points): 39 s on 16 vCPUs (Intel Xeon).", "HSE06+SOC single point with band energies (10 atoms, 72 k-points, bands at 2 k-points): 5.5 min on 32 vCPUs (Intel Xeon).", "Together these used 3.3 vCPU-hours."]}}